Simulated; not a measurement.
{"material": "amorphous SiO₂/largely crystalline HfO₂ with an oxide layer of 50% V and 50% Y", "family": "dipole layers between amorphous silica and largely crystalline hafnia", "design": {"dopant": "V", "codopant": "Y", "share": 50}, "added_cations_1e14_per_cm2": {"V": 3.63, "Y": 3.63}, "method": "Learned potentials made this structure. NEP89 quenched the two films, and PET-MAD relaxed them, and then, with every mass set to 25 u, melted the middle of the stack at 5000 K, held it at 3200 K for 4.5 ps, cooled it to 1400 K in 9 ps and then to 100 K, and relaxed it. r²SCAN at 500 eV (PAW, Γ point, dipole correction) then relaxed it for up to 12 steps, towards 0.12 eV/Å. Atoms tagged 0 stayed where the potentials put them, and those tagged 2 moved as one body. The undoped stacks' and crystalline oxides' values were calculated beforehand in the DFT code, with the same PAW files. A threshold shift is the vacuum step of a blank, which is the same stack with a layer of HfO₂, less this stack's.", "check_against_measurements": "This method missed its check: for six elements, differences between mean shifts were 0.32 V off, where 0.25 was allowed and predicting no change gives 0.44. That supports a large change's direction, and not its size. The other quantities are unchecked. No measured shift was compared for V. Measured with Y alone, in other stacks: −0.14 V for 0.1 nm of its oxide, and −0.22 V for 0.7 nm (Zheng et al., IEEE Transactions on Electron Devices, 2022).", "limits": "There is no silicon channel, gate metal or fixed charge, and the layer was put at the interface by hand. The potentials have no explicit long-range electrostatics. PET-MAD's energies favour large dipoles more than r²SCAN's do, so it probably exaggerates differences between layers. The slab's free faces can set its gap. The melt's height is fixed by an assumed volume for each oxide, which the added thickness mostly repeats.", "note": "This is one small glass. Its step scatters from glass to glass by 0.6 to 1.2 V, depending on the layer, so only the mean of many is a prediction. A state's shares are as the DFT code divides it among the atoms, and another division would give other shares.", "zero_of_the_shifts": "The blank only adds HfO₂ to HfO₂, which should shift nothing, yet its vacuum step lies 0.26 ± 0.05 V from that of the stack with no layer, for an unknown cause. So the zero of these shifts is unsure by about that much, and those from the blank were mostly more negative than the measured ones. This layer's mean shift is negative from the blank and positive from the stack with no layer, so the calculation doesn't show which way it moves a threshold.", "threshold_shift_of_all_cells_V": {"mean": -0.261, "standard_error": 0.068, "cells": 127, "mean_from_the_stack_with_no_layer": 0.007}, "r2SCAN": {"vacuum_step_hafnia_less_silica_eV": -1.232, "slab_gap_eV": 1.803, "highest_filled_state_shares": {"O": 0.94, "Si": 0.0, "Hf": 0.03, "Y": 0.03, "V": 0.0}, "lowest_empty_state_shares": {"O": 0.28, "Si": 0.0, "Hf": 0.01, "Y": 0.01, "V": 0.7}, "threshold_shift_V": -0.463, "largest_force_left_eV_per_angstrom": 0.078, "dopants": {"V": {"effective_coordination_number": 3.91, "oxygen_bond_angstrom": 1.728, "share_of_its_oxygens_on_Si": 0.19, "share_of_its_oxygens_on_Hf": 0.38}, "Y": {"effective_coordination_number": 4.55, "oxygen_bond_angstrom": 2.221, "share_of_its_oxygens_on_Si": 0.31, "share_of_its_oxygens_on_Hf": 0.44}}, "Si_O_Si_bridges": 44, "oxygens_on_one_Si": 8, "O_O_bonds": 0}, "structure_from_the_learned_potentials": {"cell_angstrom": [10.5, 10.5, 30.0], "elements": "O O O O O Si Si O O O O O O O Si O O Si O O O Si Si Si Si O O Si O O O Si O Si O O O O O O O Si O O O Si O Si O O Si Si O O Si O Si O O Si Si O O O Si O Si O O Si O Si O O O O Hf Hf O Hf Hf O O O O O O O O Hf O O Hf Hf O Hf O Hf Hf O O O Hf O Hf Hf O Hf O Hf O O O O Hf O Hf Hf O Hf O Hf O Hf O O O O O O O O O O O O O O O Hf Hf Hf O O O Y O V O O O V O V O O O O O O O V O O Y O Y Y", "tags": "000100001100000111100001011101001111100100100110101111101101001110011110211212212211111222212122211111211222112122121222111211122212112221212112111111111111111111111111", "positions_angstrom": [[8.595, 2.858, 5.411], [7.49, 2.323, 7.721], [4.572, 2.184, 8.006], [4.069, 6.579, 11.974], [8.938, 7.068, 8.662], [7.246, 3.088, 6.312], [4.482, 1.883, 6.416], [7.182, 4.684, 6.595], [5.334, 2.697, 16.72], [5.346, 10.452, 9.246], [0.291, 10.341, 8.076], [3.583, 8.041, 5.959], [9.866, 8.601, 6.369], [5.073, 6.066, 6.523], [10.054, 2.414, 6.013], [9.885, 4.742, 11.774], [1.937, 5.138, 12.214], [4.748, 1.488, 9.433], [3.286, 0.876, 9.953], [5.875, 2.416, 5.732], [7.478, 7.368, 6.561], [3.532, 6.531, 6.563], [8.811, 2.454, 8.643], [4.194, 8.164, 12.184], [6.568, 6.095, 7.098], [8.681, 3.718, 9.651], [5.623, 1.896, 12.976], [5.744, 3.091, 11.897], [2.935, 6.519, 8.084], [3.44, 4.819, 10.072], [10.207, 0.818, 5.675], [3.209, 9.513, 6.547], [4.535, 4.09, 12.293], [10.042, 8.761, 11.961], [0.176, 9.865, 13.009], [4.21, 9.823, 16.257], [9.006, 1.148, 9.564], [2.65, 5.409, 5.75], [6.499, 6.269, 8.719], [5.533, 2.489, 10.407], [4.184, 0.282, 6.171], [2.167, 3.931, 6.29], [1.015, 5.744, 9.849], [8.343, 9.506, 8.188], [10.048, 2.59, 7.623], [7.633, 6.932, 9.647], [7.264, 3.727, 11.925], [9.527, 10.202, 9.085], [7.889, 5.967, 10.887], [0.786, 3.398, 5.587], [3.483, 5.139, 11.664], [6.825, 0.858, 13.298], [9.935, 9.396, 10.456], [3.757, 8.804, 10.736], [0.631, 5.76, 11.445], [2.064, 4.099, 7.925], [3.818, 9.852, 9.53], [3.338, 8.703, 13.407], [1.741, 9.798, 5.951], [8.439, 4.458, 11.063], [8.673, 8.107, 7.393], [3.147, 9.31, 8.149], [0.313, 7.316, 11.864], [5.803, 8.335, 12.466], [7.132, 8.905, 11.776], [3.262, 2.797, 5.886], [2.335, 5.307, 8.996], [7.166, 8.348, 10.262], [7.11, 0.011, 11.933], [5.445, 4.212, 16.109], [8.517, 8.405, 12.518], [0.245, 10.005, 6.485], [3.978, 2.674, 24.522], [5.146, 2.665, 20.936], [5.004, 4.215, 18.853], [1.536, 2.673, 24.583], [9.196, 0.83, 20.361], [2.685, 4.423, 24.157], [9.186, 7.922, 22.568], [1.364, 9.601, 19.147], [0.097, 6.172, 23.058], [9.226, 9.678, 24.519], [2.235, 7.82, 19.36], [2.847, 0.705, 18.549], [6.281, 10.348, 14.477], [5.214, 9.72, 20.89], [2.713, 9.882, 20.711], [9.226, 2.677, 24.521], [6.784, 2.675, 24.576], [2.684, 0.923, 24.156], [6.465, 0.925, 22.758], [10.203, 4.034, 18.763], [7.931, 4.424, 24.15], [3.855, 4.197, 20.487], [1.536, 9.671, 24.581], [0.099, 2.674, 23.052], [9.188, 0.931, 22.565], [1.164, 2.747, 19.061], [3.984, 0.937, 20.334], [7.355, 4.832, 19.526], [2.641, 2.554, 20.482], [1.914, 0.5, 14.988], [2.685, 7.922, 24.158], [7.898, 9.71, 20.772], [9.416, 9.46, 17.164], [5.347, 6.175, 23.048], [6.461, 4.425, 22.759], [7.932, 7.924, 24.15], [7.885, 2.878, 17.264], [6.599, 2.819, 18.709], [3.938, 0.925, 22.571], [10.496, 9.625, 20.911], [6.785, 6.175, 24.574], [3.978, 9.677, 24.528], [9.127, 7.976, 20.461], [3.936, 7.929, 22.572], [3.796, 8.131, 20.443], [7.934, 0.925, 24.148], [1.213, 0.924, 22.767], [0.1, 9.672, 23.052], [9.934, 6.149, 20.873], [9.122, 4.285, 20.354], [9.394, 5.216, 15.118], [5.347, 2.674, 23.049], [8.353, 0.062, 18.49], [6.549, 4.298, 14.881], [10.398, 2.649, 20.945], [1.211, 4.425, 22.771], [1.538, 6.172, 24.589], [3.981, 6.175, 24.525], [7.952, 2.402, 20.163], [6.786, 9.676, 24.576], [4.789, 6.172, 20.733], [10.062, 8.447, 18.772], [9.182, 4.431, 22.566], [3.934, 4.429, 22.568], [9.226, 6.174, 24.53], [0.218, 0.941, 18.96], [1.213, 7.919, 22.77], [6.596, 9.593, 19.228], [5.347, 9.676, 23.053], [5.936, 6.188, 18.9], [9.118, 7.528, 16.27], [6.463, 7.926, 22.759], [2.351, 4.724, 19.164], [3.42, 1.53, 16.636], [9.698, 0.321, 15.612], [0.309, 0.664, 14.331], [7.484, 7.542, 19.346], [2.104, 3.114, 17.272], [5.663, 7.734, 15.14], [10.443, 6.422, 15.796], [6.972, 9.217, 16.954], [5.767, 9.292, 15.74], [0.807, 7.262, 14.688], [8.081, 1.618, 13.842], [5.11, 8.153, 18.885], [5.624, 0.938, 18.935], [6.201, 5.513, 16.95], [0.142, 2.271, 14.111], [3.853, 4.582, 15.953], [2.731, 5.066, 17.431], [1.203, 5.835, 16.859], [1.0, 9.372, 17.024], [2.394, 8.828, 15.295], [3.768, 6.276, 17.776], [8.649, 2.973, 15.328], [7.339, 6.333, 15.268]]}, "structure_after_r2SCAN": {"cell_angstrom": [10.5, 10.5, 30.0], "elements": "O O O O O Si Si O O O O O O O Si O O Si O O O Si Si Si Si O O Si O O O Si O Si O O O O O O O Si O O O Si O Si O O Si Si O O Si O Si O O Si Si O O O Si O Si O O Si O Si O O O O Hf Hf O Hf Hf O O O O O O O O Hf O O Hf Hf O Hf O Hf Hf O O O Hf O Hf Hf O Hf O Hf O O O O Hf O Hf Hf O Hf O Hf O Hf O O O O O O O O O O O O O O O Hf Hf Hf O O O Y O V O O O V O V O O O O O O O V O O Y O Y Y", "tags": "000100001100000111100001011101001111100100100110101111101101001110011110211212212211111222212122211111211222112122121222111211122212112221212112111111111111111111111111", "positions_angstrom": [[8.595, 2.858, 5.411], [7.49, 2.323, 7.721], [4.572, 2.184, 8.006], [4.255, 6.47, 11.883], [8.938, 7.068, 8.662], [7.246, 3.088, 6.312], [4.482, 1.883, 6.416], [7.182, 4.684, 6.595], [5.678, 2.291, 16.612], [5.364, 10.426, 9.208], [0.291, 10.341, 8.076], [3.583, 8.041, 5.959], [9.866, 8.601, 6.369], [5.073, 6.066, 6.523], [10.054, 2.414, 6.013], [9.928, 4.677, 11.787], [2.014, 5.131, 12.197], [4.771, 1.459, 9.422], [3.326, 0.838, 9.97], [5.875, 2.416, 5.732], [7.478, 7.368, 6.561], [3.532, 6.531, 6.563], [8.811, 2.454, 8.643], [4.264, 8.067, 12.084], [6.568, 6.095, 7.098], [8.71, 3.724, 9.634], [5.778, 1.829, 13.012], [5.806, 3.012, 11.908], [2.935, 6.519, 8.084], [3.451, 4.777, 10.04], [10.207, 0.818, 5.675], [3.209, 9.513, 6.547], [4.551, 3.967, 12.278], [10.083, 8.692, 11.916], [0.325, 9.684, 12.984], [4.569, 9.317, 16.17], [9.007, 1.147, 9.564], [2.65, 5.409, 5.75], [6.499, 6.269, 8.719], [5.577, 2.419, 10.416], [4.184, 0.282, 6.171], [2.167, 3.931, 6.29], [1.013, 5.698, 9.845], [8.343, 9.506, 8.188], [10.048, 2.59, 7.623], [7.649, 6.9, 9.644], [7.3, 3.694, 11.899], [9.527, 10.202, 9.085], [7.944, 5.939, 10.879], [0.786, 3.398, 5.587], [3.554, 5.066, 11.631], [7.0, 0.782, 13.262], [9.962, 9.375, 10.435], [3.776, 8.716, 10.664], [0.674, 5.697, 11.447], [2.064, 4.099, 7.925], [3.846, 9.824, 9.517], [3.378, 8.52, 13.311], [1.741, 9.798, 5.951], [8.481, 4.427, 11.062], [8.673, 8.107, 7.393], [3.147, 9.31, 8.149], [0.318, 7.24, 11.834], [5.826, 8.382, 12.39], [7.185, 8.89, 11.729], [3.262, 2.797, 5.886], [2.335, 5.307, 8.996], [7.191, 8.32, 10.228], [7.192, -0.005, 11.849], [5.776, 3.807, 16.007], [8.559, 8.379, 12.479], [0.245, 10.005, 6.485], [4.334, 2.147, 24.387], [5.487, 2.15, 20.796], [5.334, 3.721, 18.749], [1.892, 2.146, 24.448], [9.519, 0.326, 20.242], [3.041, 3.896, 24.022], [9.542, 7.395, 22.433], [1.695, 9.114, 19.042], [0.453, 5.645, 22.923], [9.582, 9.151, 24.383], [2.551, 7.329, 19.222], [3.14, 0.214, 18.442], [6.514, 10.216, 14.436], [5.552, 9.205, 20.761], [3.051, 9.366, 20.592], [9.582, 2.15, 24.386], [7.14, 2.148, 24.44], [3.04, 0.395, 24.021], [6.821, 0.398, 22.622], [10.542, 3.491, 18.617], [8.287, 3.897, 24.014], [4.178, 3.687, 20.364], [1.892, 9.144, 24.446], [0.455, 2.147, 22.917], [9.544, 0.404, 22.43], [1.511, 2.215, 18.934], [4.312, 0.427, 20.218], [7.699, 4.329, 19.423], [2.982, 2.029, 20.366], [2.237, 0.121, 14.977], [3.041, 7.394, 24.023], [8.24, 9.186, 20.656], [9.734, 9.117, 17.071], [5.703, 5.648, 22.913], [6.817, 3.898, 22.624], [8.288, 7.397, 24.015], [8.208, 2.429, 17.228], [6.912, 2.319, 18.642], [4.294, 0.398, 22.436], [10.845, 9.119, 20.78], [7.141, 5.648, 24.439], [4.334, 9.15, 24.393], [9.469, 7.463, 20.32], [4.292, 7.402, 22.436], [4.12, 7.616, 20.309], [8.29, 0.398, 24.013], [1.569, 0.397, 22.632], [0.456, 9.145, 22.916], [10.276, 5.634, 20.723], [9.474, 3.768, 20.214], [9.733, 4.827, 15.12], [5.703, 2.147, 22.914], [8.611, -0.366, 18.404], [6.906, 3.932, 14.818], [10.76, 2.122, 20.798], [1.567, 3.898, 22.636], [1.894, 5.645, 24.454], [4.337, 5.648, 24.39], [8.285, 1.907, 20.094], [7.142, 9.148, 24.441], [5.118, 5.662, 20.62], [10.357, 8.024, 18.633], [9.539, 3.904, 22.431], [4.29, 3.902, 22.433], [9.582, 5.647, 24.395], [0.5, 0.422, 18.779], [1.569, 7.392, 22.634], [6.914, 9.089, 19.125], [5.703, 9.148, 22.918], [6.279, 5.691, 18.822], [9.468, 7.194, 16.141], [6.819, 7.399, 22.624], [2.654, 4.209, 19.076], [3.828, 1.057, 16.558], [10.01, 0.106, 15.607], [0.652, 0.383, 14.323], [7.824, 7.05, 19.206], [2.511, 2.641, 17.174], [6.123, 7.43, 14.851], [10.791, 6.048, 15.741], [7.316, 8.81, 16.788], [6.135, 8.945, 15.563], [1.147, 6.815, 14.579], [8.331, 1.458, 13.734], [5.44, 7.654, 18.764], [5.907, 0.429, 18.79], [6.51, 5.113, 16.868], [0.513, 1.982, 14.076], [4.191, 4.186, 15.838], [3.06, 4.586, 17.34], [1.543, 5.411, 16.777], [1.3, 8.932, 16.891], [2.694, 8.403, 15.279], [4.097, 5.767, 17.752], [9.035, 2.59, 15.334], [7.689, 5.95, 15.237]]}, "run_times": ["melt and quench of 2 cells with the learned potential PET-MAD, 64 runs (168 atoms): 2,280 to 5,525 s each on 4 vCPUs (AMD EPYC, Intel Xeon).", "r²SCAN relaxation, 128 runs (168 atoms): 89 to 735 s each on 16 vCPUs (AMD EPYC, Intel Xeon).", "HSE06 single point, 4 runs (168 atoms): 454 to 712 s each on 16 vCPUs (AMD EPYC)."]}